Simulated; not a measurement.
{"subject": "A step of wet etching: the Ga–N bond of Ga(OH)₂(H₂O)–NHGa(OH)₂(H₂O), attacked in water by water, helped by NH₃, with 3 further water molecules", "context": "The cluster is a free molecule that stands for one site of GaN, with no lattice to hold it. A metal starts with at most four neighbours here, fewer than it has in many solids, and so may react far more easily than its film. Its levels include its uptake of water, which is taken to be fast, so they aren't like for like with a nonmetal's. It can take up only the case's own few waters, which it shares with any second metal, so it may still have too few. The etchant is met in ammonia and the SC-1 clean. Clusters and etchants are crossed systematically, so this needn't be a workable etch, and one step's rate isn't a film's etch rate.", "cluster_smiles": "[OH][Ga]([OH])(<-[OH2])[NH:2][Ga:1]([OH])([OH])<-[OH2]", "etchant_smiles": "[OH2:3].N", "numbered_atoms": "1 is the centre, 2 leaves it, and 3 or an atom like it attacks. Protons on N, O, S and halogens are free to move, so the names are of the starting forms.", "total_charge": 0, "method": {"search": "A learned potential (OrbMol-v2), with a correction for the solvent that we fitted to DFT, searched at random for the complexes, intermediates and saddles, with protons passing directly or by way of the other molecules. It kept only paths on which the named etchant breaks the named bond, though a water may bind the centre too, and which leave the cluster's other bonds whole. So an attack by another of the molecules, on another bond or on a capping group may be faster. It also left out structures with a further bridge to a metal, which can be much lower. Most of that search ran on a quicker network that we taught to copy the potential, which then refined the lowest. A second search tried more of the waters on each metal, and other ways of sharing them and their protons, at the minima and saddles of the likelier paths, and a third did so again at those that then seemed to decide the barrier. DFT converged those that seemed clearly lower, and ωB97M-V chose among them. B3LYP-D4 binds each of a metal's ligands about 10 kJ/mol more weakly than ωB97M-V. That, and its liking for H₃O⁺, were then allowed for in choosing those forms, the paths and the side wells. All structures are closed shells, so no path by way of radicals, or of the solid's own electrons and holes, was searched.", "structures_and_vibrations": "B3LYP-D4 in PySCF, in a C-PCM continuum of water with SMD's radii (but at least 2 Å for metals), then converged the lowest candidates, followed each saddle downhill to both its ends by relaxations in short steps, and gave the vibrations, by differences of its forces. Its basis is def2-SVP on H to F, and def2-TZVP on heavier atoms without the main groups' f functions, with diffuse functions on N, chalcogens and halogens. Every structure, vibration and energy here is from DFT or beyond. ", "energies": "Final energies are single points by PySCF, in the def2-TZVPD basis with density fitting, in SMD's continuum of water at 25 °C, with SMD18's radii for Br and I and at least 2 Å for each metal. Elements past Kr have def2's scalar-relativistic core potentials, and there is no other relativity, no spin–orbit coupling and no counterpoise correction. The second continuum is C-PCM, with 1.2 times the van der Waals radii (1.32 Å for H, and at least 2.4 Å for metals) and no surface tensions. The values in a vacuum are on the same structures. There most ions with two or more negative charges don't bind their last electrons, which only the basis holds in. CCSD(T) is a composite estimate of its basis limit in a vacuum, with ωB97M-V's solvation energy added: Hartree–Fock in quadruple zeta, MP2's correlation extrapolated from triple and quadruple zeta (both by PySCF), and Psi4's DLPNO-CCSD(T) less its local MP2 in triple zeta, with its normal cut-offs, but for a tight one on pairs and looser ones on triples. The bases are jun-cc-pV(n+d)Z for H, B to F and Al to Cl, cc-pwCVnZ for the d block, and aug-cc-pwCVnZ less its highest diffuse shell for the heavier p block, with core potentials from Cu on. The d block's outer cores and the heavier p block's d shells are correlated, and other cores are frozen. On 14 small reactions of ours, the local approximation was 0.014 eV (0.6% of their mean size) from canonical CCSD(T) on average, and at most 0.04 eV (3%), and bound every complex a little too weakly.", "charges_and_bond_orders": "Charges, Wiberg's bond orders (both in intrinsic atomic orbitals) and frontier levels are ωB97M-V's in SMD. Atoms are numbered by their lines in that point's own structure, and angles are in degrees.", "free_energies": "A free energy adds to each method's energy the zero-point and thermal terms of a rigid rotor and harmonic oscillator, with Grimme's free-rotor entropy for soft modes, at 1 mol/L. Each state is the lowest arrangement that was found for it, with no symmetry number or entropy of conformers, so values are for one bond. Changes of conformer and of hydrogen bonds, the moves of protons away from an intermediate's centre or within the reactants' and products' complexes, and a metal's uptake of water are all taken to be fast.", "barriers_and_rates": "The barrier is the largest rise in free energy along the path, from the separate reactants, their complex, or any intermediate that is reached before that rise's top. B3LYP-D4, with estimated thermal terms, judges which minima off the path are so reached. But where such a minimum seemed deep enough to raise the barrier, and its way in lay within about 30 kJ/mol of that top, ωB97M-V at 25 °C settles it for all methods. Every method's barrier is along the path that is lowest by ωB97M-V, which needn't be its own lowest. Rates are Eyring's, with no tunnelling or recrossing. The continuum is that of pure water at 25 °C at every temperature, which is a rough stand-in for a hot or concentrated bath, and its own entropy is counted in the energy. Bringing molecules together costs a gas's entropy here, so a barrier from the separate reactants probably grows too fast with temperature, by roughly 15 kJ/mol in 100 K, and these rates give no reliable activation energy."}, "known_errors": "These calculations missed their check against measurements, in every method. On 31 measured rates of molecules in water, ωB97M-V's barriers are 13 kJ/mol (17%) off on average, which is over a hundredfold in rate. It orders 49 of 53 clearly different pairs of molecules' rates rightly, but its differences are about as far off as the measured ones are large. Against 19 etch rates of Si, Ge and their compounds, each taken as one site's barrier, it's 27 kJ/mol (30%) off, and orders only 16 of 21 clear pairs rightly, so it doesn't predict selectivities. Its 22 activation energies are 30 kJ/mol (51%) too low on average. No molecule tested an oxidation, fluoride's attack on Si, or any bond of Si or Ge but Si–O, and nothing tested HfO₂, ZrO₂, a low-k film or any III–V compound but AlN. For metals, ωB97M-V's barriers are 15 kJ/mol (29%) too low on average for eight exchanges on dissolved Al and Ga. Against nine etch rates of metals' oxides they are 44 (54%) too low, and order only 8 of 14 clear pairs rightly. Water's own path also runs in such a bath, so a barrier above water's doesn't mean that this etchant slows the step. In our own tests, three new searches in place of the one, with an earlier and less thorough way of following them up, moved 102 barriers by 4 kJ/mol (6%) on average, 13 of them by over 10, and by at most 26. Converging and vibrating the structures again in a triple-zeta basis on every atom moved 21 smaller cases' barriers by 1.2 kJ/mol (1.4%) on average, and by at most 4. The forces leave out the grid's response. Adding it, on a finer grid, moved 34 structures' free energies by 0.3 kJ/mol on average (0.4% of a typical barrier), and by at most 3.", "separate_reactants": {"about": "The zero of every level is the cluster alone at 1 mol/L, and the etchant together with its waters at 1 mol/L, each in the continuum. The cluster's form has NH₂(Ga)(Ga) and OH(Ga) in place of the named form's NH(Ga)(Ga) and OH₂(Ga), since none was found that is clearly lower by ωB97M-V. Its metal has taken up no more water there, so the other levels include any that it then binds.", "cluster": {"centre": "Ga6", "centre's_charge": 1.39, "centre's_neighbours": [{"atoms": "Ga6–N5", "group": "NH₂(Ga), which leaves", "length_ang": 1.963, "bond_order": 0.54, "charge": -0.96, "hydrogen_bonds_accepted": 0}, {"atoms": "Ga6–O7", "group": "OH₂", "length_ang": 1.975, "bond_order": 0.42, "charge": -0.71, "hydrogen_bonds_accepted": 0, "angle_from_the_leaving_atom": 96}, {"atoms": "Ga6–O8", "group": "OH", "length_ang": 1.833, "bond_order": 0.71, "charge": -0.95, "hydrogen_bonds_accepted": 0, "angle_from_the_leaving_atom": 109}, {"atoms": "Ga6–O9", "group": "OH", "length_ang": 1.825, "bond_order": 0.74, "charge": -0.92, "hydrogen_bonds_accepted": 0, "angle_from_the_leaving_atom": 119}], "highest_filled_eV": -10.765, "lowest_empty_eV": 0.337}, "etchant_with_its_waters": {"molecules": "NH₃ + 4 H₂O", "highest_filled_eV": -10.638, "imaginary_modes_counted_as_real_per_cm": ["34i"]}}, "mechanism": "hydrolysis, in which the metal's uptake of water isn't counted as a step of its own", "lowest_path_found": [{"point": "the reactants' complex", "molecules": "Ga₂H₈NO₆⁻ + NH₄⁺ + 4 H₂O", "free_energy_at_25_C_kJ_per_mol": {"ωB97M-V": -26.0, "PBE0-D3(BJ)": -33.1, "r²SCAN-D4": -34.7, "LC-ωPBE-D3(BJ)": -27.3, "ωB97M-V in C-PCM": -25.9}, "energy_without_thermal_terms_by_ωB97M-V_kJ_per_mol": -112.4, "centre": "Ga6", "centre's_charge": 1.34, "centre's_neighbours": [{"atoms": "Ga6–N5", "group": "NH₂(Ga), which leaves", "length_ang": 1.977, "bond_order": 0.51, "charge": -0.95, "hydrogen_bonds_accepted": 0}, {"atoms": "Ga6–O7", "group": "OH", "length_ang": 1.857, "bond_order": 0.66, "charge": -0.89, "hydrogen_bonds_accepted": 1, "angle_from_the_leaving_atom": 111}, {"atoms": "Ga6–O8", "group": "OH", "length_ang": 1.861, "bond_order": 0.64, "charge": -0.91, "hydrogen_bonds_accepted": 1, "angle_from_the_leaving_atom": 108}, {"atoms": "Ga6–O9", "group": "OH", "length_ang": 1.862, "bond_order": 0.66, "charge": -0.9, "hydrogen_bonds_accepted": 1, "angle_from_the_leaving_atom": 103}]}, {"point": "saddle 1", "what": "Between the two ends of its descents, Ga6–N5 breaks.", "unstable_mode_per_cm": "109i", "that_mode_mostly_changes": ["N5–Ga6"], "free_energy_at_25_C_kJ_per_mol": {"ωB97M-V": 39.1, "PBE0-D3(BJ)": 34.4, "r²SCAN-D4": 24.1, "LC-ωPBE-D3(BJ)": 42.9, "ωB97M-V in C-PCM": 28.2}, "energy_without_thermal_terms_by_ωB97M-V_kJ_per_mol": -40.0, "centre": "Ga6", "centre's_charge": 1.3, "centre's_neighbours": [{"atoms": "Ga6–N5", "group": "NH₂(Ga), which leaves", "length_ang": 2.877, "bond_order": 0.14, "charge": -0.98, "hydrogen_bonds_accepted": 0}, {"atoms": "Ga6–O7", "group": "OH", "length_ang": 1.903, "bond_order": 0.57, "charge": -0.9, "hydrogen_bonds_accepted": 1, "angle_from_the_leaving_atom": 175}, {"atoms": "Ga6–O8", "group": "OH", "length_ang": 1.856, "bond_order": 0.68, "charge": -0.95, "hydrogen_bonds_accepted": 0, "angle_from_the_leaving_atom": 76}, {"atoms": "Ga6–O9", "group": "OH", "length_ang": 1.895, "bond_order": 0.56, "charge": -0.88, "hydrogen_bonds_accepted": 1, "angle_from_the_leaving_atom": 76}, {"atoms": "Ga6–O10", "group": "OH", "length_ang": 1.867, "bond_order": 0.62, "charge": -0.9, "hydrogen_bonds_accepted": 1, "angle_from_the_leaving_atom": 86}]}, {"point": "the products' complex", "molecules": "GaH₆NO₃ + GaH₄O₄⁻ + NH₄⁺ + 3 H₂O", "free_energy_at_25_C_kJ_per_mol": {"ωB97M-V": -34.4, "PBE0-D3(BJ)": -41.6, "r²SCAN-D4": -44.2, "LC-ωPBE-D3(BJ)": -36.9, "ωB97M-V in C-PCM": -36.5}, "energy_without_thermal_terms_by_ωB97M-V_kJ_per_mol": -112.8, "centre": "Ga6", "centre's_charge": 1.34, "centre's_neighbours": [{"atoms": "Ga6–N5", "group": "NH₃(Ga), which leaves", "length_ang": 4.043, "bond_order": 0, "charge": -0.79, "hydrogen_bonds_accepted": 0}, {"atoms": "Ga6–O7", "group": "OH", "length_ang": 1.854, "bond_order": 0.64, "charge": -0.92, "hydrogen_bonds_accepted": 1}, {"atoms": "Ga6–O8", "group": "OH", "length_ang": 1.882, "bond_order": 0.57, "charge": -0.86, "hydrogen_bonds_accepted": 2}, {"atoms": "Ga6–O10", "group": "OH", "length_ang": 1.87, "bond_order": 0.63, "charge": -0.91, "hydrogen_bonds_accepted": 1}, {"atoms": "Ga6–O12", "group": "OH", "length_ang": 1.857, "bond_order": 0.68, "charge": -0.95, "hydrogen_bonds_accepted": 0}]}], "barrier": {"at_25_C_kJ_per_mol": {"ωB97M-V": 65.1, "PBE0-D3(BJ)": 67.5, "r²SCAN-D4": 58.8, "LC-ωPBE-D3(BJ)": 70.2, "ωB97M-V in C-PCM": 54.1}, "range_over_the_methods_kJ_per_mol": 16.1, "that_range_as_percent_of_ωB97M-V's_barrier": 25, "by_ωB97M-V_it_runs": "from the reactants' complex to saddle 1", "its_parts_by_ωB97M-V_kJ_per_mol": {"energy_in_a_vacuum": 63.0, "the_continuum": 9.3, "zero_point_energy": -8.9, "thermal_enthalpy": -1.6, "minus_T_times_entropy": 3.2}, "the_same_rise_by_the_structures'_B3LYP-D4_kJ_per_mol": 73.0}, "rates": [{"celsius": 25, "barrier_by_ωB97M-V_kJ_per_mol": 65.1, "log10_of_the_rate_per_second_with_1_mol_per_L_of_etchant": {"ωB97M-V": 1.4, "PBE0-D3(BJ)": 1.0, "r²SCAN-D4": 2.5, "LC-ωPBE-D3(BJ)": 0.5, "ωB97M-V in C-PCM": 3.3}}, {"celsius": 80, "barrier_by_ωB97M-V_kJ_per_mol": 65.8, "log10_of_the_rate_per_second_with_1_mol_per_L_of_etchant": {"ωB97M-V": 3.1, "PBE0-D3(BJ)": 2.8, "r²SCAN-D4": 4.1, "LC-ωPBE-D3(BJ)": 2.4, "ωB97M-V in C-PCM": 4.8}}], "net_reaction": {"about": "That bond's reaction with the neutral reagent, between separate molecules in the continuum with no explicit water, each at 1 mol/L but for water, which is pure. The form of [OH][Ga]([OH])(<-[OH2])[NH][Ga]([OH])([OH])<-[OH2] that is used has NH₂(Ga)(Ga) and OH(Ga) in place of the named form's NH(Ga)(Ga) and OH₂(Ga), since none was found that is clearly lower by ωB97M-V. The form of [NH2][Ga]([OH])([OH])<-[OH2] that is used has NH₃(Ga) and OH(Ga) in place of the named form's NH₂(Ga) and OH₂(Ga), since none was found that is clearly lower by ωB97M-V. Against eight measured equilibria, ωB97M-V's net reactions are 28 kJ/mol (109%) too favourable for the four in which HF replaces a borate's OH, and 6 (47%) off on average for the rest.", "smiles": "O + [OH][Ga]([OH])(<-[OH2])[NH][Ga]([OH])([OH])<-[OH2] >> [NH2][Ga]([OH])([OH])<-[OH2] + [OH][Ga]([OH])([OH])<-[OH2]", "free_energy_at_25_C_kJ_per_mol": {"ωB97M-V": -13.1, "PBE0-D3(BJ)": -6.6, "r²SCAN-D4": -8.3, "LC-ωPBE-D3(BJ)": -10.7, "CCSD(T)": -15.6, "ωB97M-V in C-PCM": -5.0}, "energy_without_thermal_terms_by_ωB97M-V_kJ_per_mol": 18.6}, "starts_in_the_search": 12002, "series": ["M(OH)₂(H₂O)–NHM(OH)₂(H₂O), in which what changes is the element M", "Ga(OH)₂(H₂O)–NHGa(OH)₂(H₂O) with each etchant"], "structures_ang": {"the separate cluster": ["O -0.517 -1.581 -1.218", "Ga 0.485 -1.435 0.378", "O -0.716 -1.233 1.777", "O 1.844 -2.663 0.526", "N 1.234 0.393 0.251", "Ga -0.198 1.701 -0.057", "O -0.881 0.864 -1.710", "O -1.450 1.530 1.270", "O 0.253 3.384 -0.599", "H -0.039 -2.058 -1.913", "H -1.351 -1.961 1.838", "H 1.505 -3.556 0.693", "H -1.798 1.090 -1.943", "H 1.934 0.441 -0.496", "H -0.809 -0.175 -1.631", "H -1.407 0.604 1.590", "H 0.181 4.025 0.124", "H 1.729 0.631 1.117"], "the reactants' complex": ["O 0.784 1.179 -2.981", "Ga 0.545 0.975 -1.152", "O 2.137 1.056 -0.175", "O -0.747 2.193 -0.588", "N -0.211 -0.776 -0.683", "Ga -1.459 -0.843 0.849", "O -0.977 -2.177 2.046", "O -1.299 0.746 1.806", "O -3.111 -1.065 0.020", "O 3.114 -1.456 0.189", "N 1.385 0.793 2.526", "O -1.701 0.318 -3.932", "O -3.089 1.154 -1.634", "O 1.717 -2.048 2.528", "H 1.525 0.647 -3.307", "H 2.756 1.722 -0.508", "H 1.717 1.417 3.265", "H -0.515 3.116 -0.770", "H 0.566 -1.419 -0.500", "H -1.264 -3.053 1.749", "H -1.245 1.473 1.152", "H 2.167 -1.956 1.657", "H -3.843 -1.048 0.654", "H 2.949 -1.953 -0.625", "H 2.802 -0.533 -0.002", "H 1.812 1.036 1.605", "H 1.619 -0.200 2.738", "H 0.341 0.857 2.407", "H -0.792 0.602 -3.679", "H -2.247 0.578 -3.155", "H -3.192 0.356 -1.061", "H -2.303 1.616 -1.253", "H -0.694 -1.150 -1.506", "H 0.754 -2.158 2.320"], "saddle 1": ["O 3.777 1.054 -1.614", "Ga 2.422 0.592 -0.444", "O 1.246 -0.618 -1.428", "O 1.359 2.118 -0.197", "N 2.621 -0.310 1.199", "Ga -0.074 -1.010 1.922", "O -1.797 -1.606 2.469", "O 0.916 -1.336 3.458", "O 0.295 -2.094 0.412", "O -0.532 0.732 1.430", "N -3.442 -1.690 0.355", "O 0.486 3.079 -2.542", "O -0.712 0.596 -2.687", "O -2.348 0.762 -0.486", "H 4.446 0.356 -1.678", "H 0.499 -0.170 -1.941", "H 0.808 -1.258 -0.746", "H 1.830 2.796 0.311", "H 3.130 0.258 1.880", "H -1.739 -2.402 3.017", "H 1.833 -1.099 3.255", "H -0.498 -2.591 0.162", "H 3.139 -1.187 1.111", "H 0.173 1.241 0.979", "H -3.245 -2.467 -0.284", "H -2.834 -1.764 1.234", "H -3.194 -0.784 -0.101", "H -4.436 -1.701 0.599", "H 1.252 3.180 -3.126", "H 0.863 2.788 -1.666", "H -0.330 1.503 -2.771", "H -1.363 0.677 -1.947", "H -2.872 1.572 -0.403", "H -1.679 0.785 0.270"], "the products' complex": ["O -1.853 2.783 -2.481", "Ga -1.165 1.665 -1.186", "O -2.321 0.325 -0.618", "O -0.444 2.704 0.179", "N 0.391 0.632 -1.860", "Ga -0.034 -2.400 0.782", "O -1.202 -1.130 1.459", "O 1.282 -1.499 -0.218", "O 2.739 0.271 1.123", "O -1.004 -3.564 -0.313", "N 0.249 1.032 2.313", "O 0.872 -3.245 2.166", "O 2.326 2.767 -0.119", "O -2.113 -1.914 -2.233", "H -2.399 2.297 -3.118", "H -3.217 0.650 -0.443", "H -0.045 1.773 1.636", "H 1.350 2.829 -0.014", "H 1.209 1.241 -1.958", "H -1.659 -0.644 0.733", "H 1.797 -2.102 -0.774", "H 2.271 -0.455 0.620", "H 3.548 -0.121 1.482", "H -0.442 -4.269 -0.669", "H -1.714 -2.558 -1.599", "H 0.114 1.345 3.277", "H -0.925 3.533 0.318", "H -0.326 0.168 2.107", "H 0.195 0.232 -2.783", "H 0.280 -3.805 2.689", "H 1.246 0.809 2.136", "H 2.554 1.907 0.294", "H -2.231 -1.100 -1.692", "H 0.671 -0.158 -1.234"]}, "run_times": ["search by a learned potential (OrbMol-v2) plus a model of solvation (34 atoms): 795 s on 32 vCPUs (AMD EPYC).", "convergence of saddles, with the descents to their ends, by B3LYP-D4 in C-PCM water, in PySCF (34 atoms): 1,255 s on 16 vCPUs (Intel Xeon).", "relaxation of the lowest candidates by B3LYP-D4 in C-PCM water, in PySCF, 2 runs (34 atoms): 721 to 781 s each on 16 vCPUs (AMD EPYC).", "search by a learned potential (OrbMol-v2) plus a model of solvation, 10 runs (11 to 34 atoms): 32 to 1,036 s each on 16 vCPUs (AMD EPYC, Intel Xeon).", "vibrations by B3LYP-D4 in C-PCM water, in PySCF, 3 runs (34 atoms): 1,382 to 1,632 s each on 32 vCPUs (AMD EPYC, Intel Xeon).", "def2-TZVPD single points in PySCF, in four functionals in SMD water, and in ωB97M-V also in C-PCM and a vacuum, 3 runs (34 atoms): 1,104 to 1,173 s each on 8 vCPUs (AMD EPYC).", "relaxation of the lowest candidates by B3LYP-D4 in C-PCM water, in PySCF (18 atoms): 242 s on 8 vCPUs (Intel Xeon).", "vibrations by B3LYP-D4 in C-PCM water, in PySCF (18 atoms): 504 s on 16 vCPUs (AMD EPYC).", "relaxation of the lowest candidates by B3LYP-D4 in C-PCM water, in PySCF, 8 runs (3 to 16 atoms): 17 to 157 s each on 4 vCPUs (AMD EPYC, Intel Xeon).", "vibrations by B3LYP-D4 in C-PCM water, in PySCF, 5 runs (3 to 16 atoms): 7 to 268 s each on 4 vCPUs (AMD EPYC).", "def2-TZVPD single points in PySCF, in four functionals in SMD water, and in ωB97M-V also in C-PCM and a vacuum, 6 runs (3 to 18 atoms): 18 to 418 s each on 4 vCPUs (AMD EPYC).", "search by a learned potential (OrbMol-v2) plus a model of solvation, 2 runs (3 to 10 atoms): 10 to 220 s each on 4 vCPUs (AMD EPYC)."]}